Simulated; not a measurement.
{"formula": "La2Pd3AuZn4", "space_group": "P-4m2", "property": "relaxed structure and formation energy", "method": {"name": "r²SCAN", "program": "dft", "known_error": "On alloys and other crystals with few anions or none in our tests, it missed measured formation enthalpies by 0.05 eV per atom and volumes by 1.5% on average. Its competing phases and elements may have used any of our builds. Put on one zero, their energies agreed within 0.13 meV per atom in nine of ten, but about one magnetic run in fifty ended in another state."}, "notes": ["A learned potential took the relaxation's first steps, and DFT finished it. No distortion of lower symmetry was looked for, except any that an order of spins or orbitals brings, so the crystal may be unstable against one.", "The values with spin–orbit coupling rest on a further run, with no atom moved. All the others leave it out.", "The hull is built from a list of measured and predicted phases of these elements, in the same method. Most of those were relaxed by a learned potential and then loosely by DFT, which in a few left the potential's cell as it was.", "In our tests the cohesive energies of 22 transition metals missed by 0.4 eV per atom on average, and a compound carries its elements' errors in proportion.", "The states at the Fermi level are averaged over about 0.1 eV.", "A label such as Pd1 counts that element's sites, in the structure's order.", "The formation energy is relative to double hcp La, fcc Pd (ferromagnetic in r²SCAN, unlike the real metal; the moments lower that metal by about 10 meV per Pd atom), fcc Au and hcp Zn.", "Our list of phases has no other structure of this formula, so none was compared."], "structure": {"cell": {"a": 4.362, "c": 10.347}, "sites": [["La", "2g", 0, 0.5, 0.247], ["Pd", "1a", 0, 0, 0], ["Pd", "2g", 0, 0.5, 0.6272], ["Au", "1b", 0.5, 0.5, 0], ["Zn", "1c", 0.5, 0.5, 0.5], ["Zn", "1d", 0, 0, 0.5], ["Zn", "2g", 0, 0.5, 0.8692]], "relaxed_in": "r²SCAN", "before_relaxation": {"source": "a calculated one from the Alexandria database", "space_group": "P-4m2", "cell": {"a": 4.401, "c": 10.429}, "sites": [["La", "2g", 0, 0.5, 0.248], ["Pd", "1a", 0, 0, 0], ["Pd", "2g", 0, 0.5, 0.628], ["Au", "1b", 0.5, 0.5, 0], ["Zn", "1c", 0.5, 0.5, 0.5], ["Zn", "1d", 0, 0, 0.5], ["Zn", "2g", 0, 0.5, 0.8679]]}}, "values": {"formation_energy_eV_per_atom": -0.649, "energy_above_hull_meV_per_atom": 44, "cohesive_energy_eV_per_atom": 3.6, "band_gap_eV": 0.0, "states_at_fermi_level_per_eV_per_atom": 0.55, "unenhanced_sommerfeld_coefficient_mJ_per_K2_per_mol_of_atoms": 1.29, "density_g_per_cm3": 8.9, "volume_Å3_per_atom": 19.69, "magnetic_order": "none", "formation_energy_with_spin_orbit_eV_per_atom": -0.653, "band_gap_with_spin_orbit_eV": 0.0, "states_at_fermi_level_with_spin_orbit_per_eV_per_atom": 0.54, "dimensions_of_bonding": 3, "is_polar": false, "nearest_neighbours_Å": {"Pd–Zn": 2.5, "Au–Zn": 2.57, "La–Zn": 3.31}, "neighbours": {"La": "8 Zn (4 at 3.31 and 4 at 3.41 Å), 6 Pd (4 at 3.35 and 2 at 3.36 Å) and 2 Au at 3.36 Å", "Pd1": "4 Zn at 2.57 Å, 4 Au at 3.08 Å and 4 La at 3.36 Å [distorted cuboctahedron]", "Pd2": "5 Zn (1 at 2.50 and 4 at 2.55 Å) and 4 La at 3.35 Å", "Au": "4 Zn at 2.57 Å, 4 Pd at 3.08 Å and 4 La at 3.36 Å [distorted cuboctahedron]", "Zn1 and Zn2": "4 Pd at 2.55 Å, 4 Zn at 3.08 Å and 4 La at 3.41 Å", "Zn3": "3 Pd (1 at 2.50 and 2 at 2.57 Å), 2 Au at 2.57 Å and 4 La at 3.31 Å"}, "lowest_mixture_of_other_formulas": [{"formula": "LaPd2Zn3", "space_group": "P6/mmm", "share_of_atoms": 0.64, "formation_energy_eV_per_atom": -0.64, "structure_is_by_analogy": true}, {"formula": "La2Au3Zn", "space_group": "Fmmm", "share_of_atoms": 0.2, "formation_energy_eV_per_atom": -0.825, "structure_is_from": "OQMD"}, {"formula": "La6Pd13Zn4", "space_group": "Im-3m", "share_of_atoms": 0.102, "formation_energy_eV_per_atom": -0.825, "structure_is_from": "the Materials Project"}, {"formula": "PdZn", "space_group": "P4/mmm", "share_of_atoms": 0.058, "formation_energy_eV_per_atom": -0.596, "structure_is_from": "the Materials Project"}], "energy_above_that_mixture_meV_per_atom": 44}, "notes_on_the_results": {"notes": ["No lower state came from starting with parallel or opposed spins."]}, "run_times": {"relaxation_and_ground_state": ["The learned potential PET-MAD, first guess at the structure, which DFT may not use (10 atoms): 12 s on 4 vCPUs (AMD EPYC).", "r²SCAN single point, 8 runs (10 atoms): from 13 s (196 k-points, light settings) to 31 s (192 k-points, spin-polarised, light settings) on 4 vCPUs (AMD EPYC), summing to 2.9 min.", "r²SCAN single point, 4 runs (20 atoms, spin-polarised, light settings): from 20 s (98 k-points) to 29 s (96 k-points) on 16 vCPUs (AMD EPYC), summing to 95 s.", "r²SCAN relaxation (10 atoms, 196 k-points, 7 steps): 44 s on 4 vCPUs (AMD EPYC).", "r²SCAN single point with band energies (10 atoms, 256 k-points, bands at 115 k-points): 17 s on 16 vCPUs (AMD EPYC).", "r²SCAN single point with density of states (10 atoms, 147 k-points, 1,176-point k-mesh for the density of states): 12 s on 16 vCPUs (AMD EPYC).", "r²SCAN+SOC single point with density of states (10 atoms, 147 k-points, 1,176-point k-mesh for the density of states): 42 s on 16 vCPUs (AMD EPYC).", "Together these used 60 vCPU-minutes."]}}